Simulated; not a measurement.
{"step": "Zr(CH3C(CH2)CH3)F3* → ZrF3* + CH3C(CH2)CH3*", "face": "D0₂₃-ZrAl₃(110)", "about": "Part of a network of reactions for the thermal atomic layer deposition of ZrAl3 on itself. The slab was cut from the crystal at rev-vdW-DF2's lattice (a = 4.007, c = 17.296 Å), and is 8.6 Å thick, with its lowest 57% of atoms held and Al outermost. In rev-vdW-DF2 it had the lowest surface energy of 26 endings of 5 low-index faces that aren't polar, each in its smallest cell, at chemical potentials midway between those of the film's equilibria with its two neighbouring solids. In rev-vdW-DF2's tests of this slab with Cl, CO and an adatom, a finer k-mesh than the energies' moved an energy of adsorption by up to 0.03 eV (1.9%), a wider cell (where the site was the same) by 0.01 eV (0.7%), and more held layers by 0.05 eV (3.6%), where the percentages are of those energies' mean size. The film is taken to be this form of the crystal, though it may grow in another, or be amorphous.", "method": "Plane-wave PAW DFT in our DFT code. rev-vdW-DF2 made the structures and vibrations, from starts that learned potentials proposed, and r²SCAN+rVV10, optB88-vdW and RPBE are single points on those structures. optB88-vdW is close kin to rev-vdW-DF2, so their agreement shows little, and RPBE has no dispersion, so it binds large fragments too weakly. A star marks what is adsorbed. Each fragment is alone in its cell on a clean face, where a film that grows is crowded and rough. Energies are electronic, with no zero-point energy unless they say so. The slab is Al66Zr18, with its lowest 48 atoms held, in a cell of 1.47 nm² by 27.5 Å, with a dipole correction. Its k-mesh is 2×2 shifted for structures and 3×3 shifted for energies, which are extrapolated from a Gaussian smearing of 0.2 eV. Each energy had a search for lower electronic states. rev-vdW-DF2's also tested for a magnet, and the other methods have spin only where it found one. Wavenumbers are with the slab held still, so by the reduced mass the stretch of a bond to one of its atoms is too low, by up to about half where that atom is much the lighter. Reactants and products are each at their lowest found, and apart, from runs that aren't among those timed here. Atoms count as bonded within 1.22 times the sum of their covalent radii plus 0.1 Å, and hollows of different stacking aren't told apart.", "search": "The learned potential PET-MAD began 32 scans, and refined the lowest, which it also tried at 24 other places. Another learned potential climbed from 32 copies of the lowest tops. DFT tried 3 of the lowest paths, and a lower one may exist. Moves between sites and conformers are taken to be faster than the step. One calculator jumped between all these structures, which is the likely cause of any warning on its trajectory's energy.", "known_errors": ["Against 15 barriers of small molecules on Ru, Rh, Ir and NiAl, derived from measurements (three are those of functionals that match molecular beams, one of them RPBE), the mean absolute error was 0.41 eV (46% of the mean size) in rev-vdW-DF2, 0.50 (55%) in r²SCAN+rVV10, 0.35 (39%) in optB88-vdW and 0.16 (18%) in RPBE. On average rev-vdW-DF2 put the 7 from the gas 0.56 eV (77%) too low, the 5 splittings on the surface 0.29 eV (31%) too low and the 3 recombinations 0.28 eV (22%) too high. In rev-vdW-DF2, 29 differences between them of over 0.2 eV (0.87 on average) were 58% off, and 86% had the right sign. So rev-vdW-DF2 missed our pass mark (0.2 eV and 25%, with differences under 50% off and 85% right in sign). RPBE met it. Trends between faces are barely tested. No measured case had a halogen, a precursor or a large ligand, or was on Mo or a silicide.", "In all 26 whole reactions that were checked against tabulated enthalpies (of metal halides, carbonyls and RuO₄), all four methods put the way from the gaseous precursor to the film too far uphill, by a mean 1.6 to 1.9 eV a molecule (47% to 57% of the mean size). Their spread doesn't show this error, and how it's shared among the steps is unknown.", "A random 162 steps were searched again on PET-MAD alone, about three times as hard and from another seed. In rev-vdW-DF2 its top was over 0.1 eV lower (about 14% of a typical barrier) in 24, and that much higher in 11. Only 10 of the lower ones were converged saddles that lead to the products, and those were at most 0.5 eV lower.", "As a test of the program alone, VASP made r²SCAN+rVV10 single points on the same structures for 1099 steps of smaller fragments without spin. Its barriers differed from our DFT code's by a mean 0.004 eV (0.6% of their mean size), and by at most 0.03."], "outcome": "The top is a saddle that was converged on DFT's forces, with a negative curvature along its mode. DFT relaxations from its two sides gave the structures before and after it. Those could stop at 0.05 eV/Å, so either may be a shelf and no true minimum.", "top_above_the_reactants_eV": {"rev-vdW-DF2": 1.29, "r²SCAN+rVV10": 1.49, "optB88-vdW": 1.31, "RPBE": 1.36, "range": "0.20 eV, 15% of their mean size (0.20 eV without RPBE)"}, "reaction_energy_eV": {"rev-vdW-DF2": 0.53, "r²SCAN+rVV10": 0.73, "optB88-vdW": 0.53, "RPBE": 0.42, "range": "0.31 eV, 56% of their mean size (0.20 eV without RPBE)", "signs": "agree"}, "rates": {"about": "By transition-state theory, at kT/h over the highest in free energy of the top and the two sides, with no tunnelling, diffusion or count of equivalent paths. Where two fragments meet, a constant is per site, and is to be multiplied by both coverages. The adsorbate's atoms vibrate harmonically on a rigid slab, with imaginary modes and those under 50 cm⁻¹ raised to that, which understates the entropy of what is loosely bound.", "°C": [200, 300, 400], "forward": {"rev-vdW-DF2_zero_point_change_to_the_top_eV": -0.03, "rev-vdW-DF2_prefactor_over_the_top_at_300_°C_per_s": "9.8e+12", "log10_rate_constant_per_s": {"rev-vdW-DF2": [-0.4, 1.9, 3.6], "r²SCAN+rVV10": [-2.6, 0.2, 2.1], "optB88-vdW": [-0.6, 1.8, 3.5], "RPBE": [-1.1, 1.4, 3.1], "range": [2.2, 1.7, 1.5], "range_without_RPBE": [2.2, 1.7, 1.5]}}, "backward": {"rev-vdW-DF2_zero_point_change_to_the_top_eV": -0.03, "rev-vdW-DF2_prefactor_over_the_top_at_300_°C_per_s": "4.6e+12", "log10_rate_constant_per_s": {"rev-vdW-DF2": [4.9, 6.3, 7.3], "r²SCAN+rVV10": [4.9, 6.3, 7.3], "optB88-vdW": [4.7, 6.1, 7.1], "RPBE": [2.9, 4.7, 5.9], "range": [2.0, 1.6, 1.4], "range_without_RPBE": [0.2, 0.2, 0.2]}}}, "in_rev-vdW-DF2": {"apart": {"Zr(CH3C(CH2)CH3)F3*": "Zr to 4 Al and 1 Zr; C to 1 Al; F to 1 Al (×3)", "ZrF3*": "Zr to 5 Al; F to 1 Al (×2)", "CH3C(CH2)CH3*": "C to 1 Al (×2)"}, "along_the_path": {"before": {"eV_against_the_top_on_the_structures_mesh": -0.74, "parting_Zr1–C5_Å": 2.56, "bonded": "Zr to 4 Al and 1 Zr; C to 1 Al (×2); F to 1 Al (×3)"}, "top": {"eV_against_the_top_on_the_structures_mesh": 0.0, "parting_Zr1–C5_Å": 3.66, "bonded": "Zr to 4 Al and 1 Zr; C to 1 Al; F to 1 Al (×3)"}, "after": {"eV_against_the_top_on_the_structures_mesh": -0.28, "parting_Zr1–C5_Å": 4.62, "bonded": "Zr to 4 Al and 1 Zr; F to 1 Al (×3)"}}, "at_the_top": {"bonds_to_the_slab_Å": {"Zr1–Zr(s)": [2.89], "Zr1–Al(s)": [2.9, 2.98, 2.99, 3.04], "C2–Al(s)": [2.2], "F14–Al(s)": [1.92], "F15–Al(s)": [1.89], "F16–Al(s)": [1.89]}, "own_bonds_Å": {"C2–C5": 1.42, "C5–C6": 1.5, "C5–C10": 1.49, "Zr1–F14": 2.11, "Zr1–F15": 2.12, "Zr1–F16": 2.18}, "bader_charge_e": -1.62, "bader_charges_e": {"Zr1": 1.41, "C2": -0.45, "C5": -0.05, "C6": 0.01, "C10": -0.0, "F14": -0.87, "F15": -0.87, "F16": -0.88}, "work_function_eV": {"clean": 4.21, "with_it": 3.78}, "d_band_centre_of_the_bonded_atoms_when_clean_eV": 1.24, "largest_move_of_a_slab_atom_Å": 0.22, "wavenumbers_cm-1": "145i 60 76 93 108 122 129 143 151 157 174 190 215 251 267 298 300 360 378 397 400 419 440 664 748 816 904 945 990 1013 1019 1275 1303 1336 1350 1402 1407 1424 1435 1458 2784 2854 2866 2930 2970 3000 3019 3057", "structure_Å": "Zr1 0.00 0.00 1.34; C2 -1.33 -4.36 2.10; H3 -1.02 -5.41 2.15; H4 -2.38 -4.19 2.36; C5 -0.40 -3.42 2.59; C6 1.01 -3.85 2.85; H7 1.39 -4.51 2.05; H8 1.04 -4.43 3.79; H9 1.71 -3.00 2.96; C10 -0.89 -2.22 3.33; H11 -1.04 -2.48 4.40; H12 -0.16 -1.38 3.38; H13 -1.86 -1.86 2.96; F14 2.08 -0.03 1.68; F15 -2.07 0.22 1.77; F16 -0.09 2.12 1.84; Zr(s) -0.08 0.29 -1.53; Al(s) -0.53 2.72 0.10; Al(s) -2.57 0.71 0.01; Al(s) 2.57 -0.27 -0.16; Al(s) 0.54 -2.39 -0.20; Al(s) -1.44 -4.36 -0.09"}}, "run_times": ["a search for a fragment's poses with the learned potential PET-MAD (100 atoms): 775 s on 16 vCPUs (Intel Xeon).", "a search for a step's saddles with the learned potential PET-MAD (100 atoms): 1,252 s on 16 vCPUs (Intel Xeon).", "rev-vdW-DF2 search for a saddle and its ends in our DFT code, with the learned potential PET-MAD choosing the steps, 2 runs (100 atoms): 364 to 7,753 s each on 16 vCPUs (AMD EPYC, Intel Xeon).", "rev-vdW-DF2 relaxation of a slab in our DFT code (84 atoms): 34 s on 16 vCPUs (Intel Xeon).", "rev-vdW-DF2 single point on a slab in our DFT code, with a search for lower electronic states, 3 runs (84 to 100 atoms): 20 to 422 s each on 16 vCPUs (AMD EPYC, Intel Xeon).", "r²SCAN+rVV10 single point on a slab in our DFT code, with a search for lower electronic states, 2 runs (84 to 100 atoms): 112 to 345 s each on 16 vCPUs (AMD EPYC, Intel Xeon).", "optB88-vdW single point on a slab in our DFT code, with a search for lower electronic states, 2 runs (84 to 100 atoms): 71 to 108 s each on 16 vCPUs (AMD EPYC, Intel Xeon).", "RPBE single point on a slab in our DFT code, with a search for lower electronic states, 2 runs (84 to 100 atoms): 30 to 32 s each on 16 vCPUs (AMD EPYC).", "searches for saddles and their ends with a learned potential, and not DFT (100 atoms): 38 s on one shared H100.", "rev-vdW-DF2 force constants of an adsorbate by finite differences in our DFT code, 3 runs (100 atoms): 574 to 1,281 s each on 16 vCPUs (Intel Xeon)."]}